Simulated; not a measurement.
{"formula": "FeAsO4", "space_group": "Imma", "property": "relaxed structure and formation energy", "method": {"name": "r²SCAN+U (U = 2.5 eV on Fe)", "program": "dft", "known_error": "On oxides and halides with a U in our tests, it missed measured formation enthalpies by 0.03 eV per atom and volumes by 1% on average. Its competing phases and elements may have used any of our builds. Put on one zero, their energies agreed within 0.13 meV per atom in nine of ten, but about one magnetic run in fifty ended in another state."}, "notes": ["A learned potential took the relaxation's first steps, and DFT finished it. No distortion of lower symmetry was looked for, except any that an order of spins or orbitals brings, so the crystal may be unstable against one.", "The hull is built from a list of measured and predicted phases of these elements, in the same method. Most of those were relaxed by a learned potential and then loosely by DFT, which in a few left the potential's cell as it was.", "The energies of the metals with a U, and of O₂, F₂ and Cl₂, each have a shift that is fitted to measured formation enthalpies.", "A label such as Fe1 counts that element's sites, in the structure's order.", "The formation energy is relative to Fe's fitted energy, black As (not its usual form) and O₂'s fitted energy.", "A real form can lie above another if it is made at high pressure or temperature. DFT can also misrank two forms, as r²SCAN puts rutile above anatase, and hcp Co above bcc.", "Its gap is called direct or indirect in the zone of the magnetic cell, which is twice as large as the crystal's primitive cell and folds its bands.", "In our tests on oxides, the gap in r²SCAN with a U missed measured ones by 0.5 eV on average, and was about as often too wide as too narrow.", "r²SCAN+U can choose the wrong magnetic order, or give one to a crystal that really has none."], "structure": {"cell": {"a": 10.82, "b": 13.55, "c": 6.554}, "sites": [["Fe", "4a", 0, 0, 0], ["Fe", "8g", 0.25, 0.136, 0.25], ["As", "4e", 0, 0.25, 0.0692], ["As", "8g", 0.25, 0.5731, 0.25], ["O", "8h", 0, 0.1447, 0.9373], ["O", "8i", 0.1275, 0.25, 0.2245], ["O", "16j", 0.1361, 0.0156, 0.2093], ["O", "16j", 0.2185, 0.1395, 0.5449]], "relaxed_in": "r²SCAN+U (U = 2.5 eV on Fe)", "before_relaxation": {"source": "a measured one from the Crystallography Open Database", "space_group": "Imma", "cell": {"a": 10.768, "b": 13.468, "c": 6.525}, "sites": [["Fe", "4a", 0, 0, 0], ["Fe", "8g", 0.25, 0.1362, 0.25], ["As", "4e", 0, 0.25, 0.0692], ["As", "8g", 0.25, 0.5734, 0.25], ["O", "8h", 0, 0.1449, 0.9372], ["O", "8i", 0.1272, 0.25, 0.224], ["O", "16j", 0.1356, 0.0155, 0.2094], ["O", "16j", 0.2184, 0.1402, 0.5444]]}}, "values": {"formation_energy_eV_per_atom": -1.529, "energy_above_hull_meV_per_atom": 13, "band_gap_eV": 2.55, "gap_is_direct": false, "least_direct_gap_eV": 2.57, "density_g_per_cm3": 4.04, "volume_Å3_per_atom": 13.34, "magnetic_order": "antiferromagnetic", "kind_of_order_is_decided_in_this_method": true, "net_moment_μB_per_formula_unit": 0.0, "dimensions_of_bonding": 3, "is_polar": false, "nearest_neighbours_Å": {"As–O": 1.65, "Fe–O": 1.96}, "neighbours": {"Fe1 and Fe2": "6 O at 1.96 to 2.06 Å [FeO₆ octahedron, angles 75 to 102°]", "As1 and As2": "4 O at 1.65 to 1.74 Å [AsO₄ tetrahedron, angles 93 to 118°]", "O1 and O4": "1 As at 1.65 to 1.67 Å and 1 Fe at 1.96 to 2.00 Å (As–O–Fe 137 to 139°)", "O2 and O3": "1 As at 1.71 to 1.74 Å and 2 Fe at 2.02 to 2.06 Å"}, "shortest_distances_of_other_pairs_Å": {"Fe–Fe": 3.09}, "lowest_mixture_of_other_formulas": [{"formula": "Fe4O3(AsO4)2", "space_group": "P-1", "share_of_atoms": 0.708, "formation_energy_eV_per_atom": -1.589, "structure_is_from": "the Materials Project"}, {"formula": "As2O5", "space_group": "P2_12_12_1", "share_of_atoms": 0.292, "formation_energy_eV_per_atom": -1.315, "structure_is_from": "the Materials Project"}], "energy_above_that_mixture_meV_per_atom": -20}, "measured": ["Measured at an unlisted temperature: a = 10.768 Å, b = 13.468 Å and c = 6.525 Å (Bazán et al., Chemistry of Materials, 2004; COD 4000487). The relaxed volume is 1.5% larger. In the measured cell, the relaxed fractional coordinates put every atom within 0.01 Å of its measured place.", "Measured on FeAsO4 (monoclinic, P21/c): density 4.32 g/cm³ (single crystal, specific gravity).", "Measured on FeAsO4 (P21/c): formation enthalpy -899 kJ/mol (298.15 K, calorimetry).", "Measured: volume 13.14 Å³/atom (293 K, diffraction)."], "notes_on_the_results": {"notes": ["Through its 6 O, Fe1 shares corners with 4 Fe (Fe–O–Fe 127°) and 6 As. Through its 6 O, Fe2 shares edges with 1 Fe and 1 As, and corners with 2 Fe (Fe–O–Fe 127°) and 4 As. Through its 4 O, As1 shares corners with 6 Fe. Through its 4 O, As2 shares an edge with 1 Fe, and corners with 4 Fe.", "The crystal lies 13 meV per atom above another structure of this formula, one from our own calculations in space group Pbcn. That structure has a formation energy of −1.542 eV per atom and 9.9 Å³ per atom, and is listed with 24 atoms in its primitive cell. On its own mesh of k-points, that structure's gap is 2.5 eV in r²SCAN+U (a full calculation may find another magnetic order, and a gap that differs by about 1 eV).", "The relaxed crystal is itself among the listed phases, one from the Materials Project, and the Materials Project or the COD lists a sample in its space group.", "Occupations of the d shells' natural orbitals, out of 1 for each spin, with U = 2.5 eV on Fe: Fe1, majority 1.00 × 2, 0.99 × 3 and minority 0.24 × 2, 0.09 × 2, 0.06; Fe2, majority 1.00 × 2, 0.99 × 3 and minority 0.24 × 2, 0.10 × 2, 0.05."]}, "run_times": {"relaxation_and_ground_state": ["The learned potential PET-OMat, first guess at the structure, which DFT may not use (36 atoms): 10 s on 4 vCPUs (AMD EPYC).", "r²SCAN+U single point, 26 runs (spin-polarised): from 8 s (36 atoms, 24 k-points, light settings) to 74 s (72 atoms, 54 k-points) on 16 vCPUs, summing to 10 min.", "r²SCAN+U single point (36 atoms, 24 k-points, light settings): 19 s on 4 vCPUs (AMD EPYC).", "r²SCAN+U relaxation, 3 runs (spin-polarised): from 22 s (36 atoms, 24 k-points, 6 steps) to 33 s (72 atoms, 12 k-points, 5 steps) on 16 vCPUs (AMD EPYC), summing to 80 s.", "r²SCAN+U single point with band energies, 3 runs (72 atoms, 54 k-points, spin-polarised): from 66 s (bands at 7 k-points) to 2.2 min (bands at 41 k-points) on 16 vCPUs (AMD EPYC), summing to 4.7 min.", "Together these used 4.3 vCPU-hours."]}}